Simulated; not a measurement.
{"formula": "ZrTiNb2", "space_group": "P4mm", "property": "magnetic moments under pressure", "method": {"name": "r²SCAN, from cells of slightly less and more volume with the shape and atoms relaxed, at 0 K", "program": "dft", "known_error": "In our tests of r²SCAN on three strongly magnetic metals, the net moment's fall with pressure was within 12% of the measured one in two of them, but three times too small in YFe₂, and in 29 crystals whose d ln m/d ln V was 1 or more, another meta-GGA found no magnetic order in half, and typically differed by a factor of two in the rest."}, "caution": "The crystal's structure or ground state is in some doubt; see the notes after the results.", "values": {"log_moment_slope_with_log_volume": 3.81, "hydrostatic_bulk_modulus_GPa": 121}, "structure": {"cell": {"a": 3.357, "c": 6.828}, "sites": [["Zr", "1a", 0, 0, 0], ["Ti", "1b", 0.5, 0.5, 0.2805], ["Nb", "1a", 0, 0, 0.5073], ["Nb", "1b", 0.5, 0.5, 0.7282]], "relaxed_in": "r²SCAN", "starting_structure": "a calculated one from the Alexandria database"}, "ground_state": {"method": "r²SCAN", "program": "dft", "energy_above_hull_meV_per_atom": 50, "magnetic_order": "antiferromagnetic"}, "notes_on_the_results": {"notes": ["With 2% less and more volume (steps of 0.02 in ln V), and the shape and atoms relaxed, in the same magnetic order, the pressure changes by +2.50 and −2.32 GPa, which is a bulk modulus of 121 GPa. Each 1% of volume changes a by 0.31% and c by 0.38%.", "The integral of the spin density's size, which is 0.46 μB per atom, changes by −7.52% when squeezed and by +7.72% when stretched, so d ln m/d ln V is 3.81.", "The remaining notes are on the crystal's structure and ground state.", "Only some starts reach its moments, and DFT often gives such a metal moments that the real one lacks, so this one's may not be real."]}, "run_times": {"this_property": ["r²SCAN relaxation in a fixed cell, 5 runs (8 atoms, 576 k-points, spin-polarised): from 23 s (2 steps) to 54 s (4 steps) on 16 vCPUs, summing to 3.1 min."]}}